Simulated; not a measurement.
{"formula": "C10H8Cl2CuN2", "space_group": "P-1", "property": "band gap", "method": {"name": "HSE06, without phonons or spin–orbit coupling", "program": "dft", "known_error": "In our tests on 44 magnetic insulators of 3d metals, HSE06 missed the measured gap, mostly an edge of absorption, by 0.7 eV on average, and was usually too wide."}, "notes": ["Excitations within a partly filled d shell can absorb light far below this gap.", "Coordinates of k are in the reciprocal axes of the conventional cell.", "The remaining notes are on the crystal's structure and ground state.", "r²SCAN binds monovalent Cu in halides too weakly against divalent Cu and the metal, by 0.3 to 0.5 eV for each Cu atom in our tests against measurement. So it makes the real CuCl, CuBr and CuI unstable, and halides with less Cu too stable.", "r²SCAN+rVV10 can choose the wrong magnetic order, or give one to a crystal that really has none."], "caution": "The crystal's structure or ground state is in some doubt; see the notes after the results.", "values": {"band_gap_eV": 3.27, "gap_type": "direct", "valence_top_at": "zone-boundary point k = (0, 0, 0.5)", "conduction_bottom_at": "zone-boundary point k = (0, 0, 0.5)", "least_direct_gap_eV": 3.27, "sizes_of_the_largest_moments_within_atomic_spheres_μB": {"Cu": 0.69}}, "structure": {"cell": {"a": 7.118, "b": 8.931, "c": 9.167, "alpha": 114.56, "beta": 104.99, "gamma": 97.96}, "sites": [["N", "2i", 0.0671, 0.1787, 0.3406], ["N", "2i", 0.3623, 0.3199, 0.6359], ["H", "2i", 0.1322, 0.3082, 0.9633], ["H", "2i", 0.1281, 0.8047, 0.3231], ["H", "2i", 0.137, 0.788, 0.8385], ["H", "2i", 0.2795, 0.1041, 0.0441], ["H", "2i", 0.2883, 0.6089, -0.0008], ["H", "2i", 0.3258, 0.9148, 0.5716], ["H", "2i", 0.411, 0.9308, 0.143], ["H", "2i", 0.4468, 0.4588, 0.1566], ["Cu", "2i", 0.2251, 0.4266, 0.4987], ["C", "2i", 0.0826, 0.8833, 0.8095], ["C", "2i", 0.0683, 0.8918, 0.2829], ["C", "2i", 0.0804, 0.1716, 0.8762], ["C", "2i", 0.1395, 0.0682, 0.3887], ["C", "2i", 0.1601, 0.0577, 0.9218], ["C", "2i", 0.2987, 0.1472, 0.5573], ["C", "2i", 0.3792, 0.0536, 0.6338], ["C", "2i", 0.4057, 0.6813, 0.1249], ["C", "2i", 0.4722, 0.8589, 0.2047], ["C", "2i", 0.4925, 0.5969, 0.2099], ["Cl", "2i", 0.055, 0.52, 0.3215], ["Cl", "2i", 0.4501, 0.6888, 0.672]], "relaxed_in": "r²SCAN+rVV10", "starting_structure": "a measured one from the Crystallography Open Database"}, "ground_state": {"method": "r²SCAN+rVV10", "program": "dft", "energy_above_hull_meV_per_atom": 247, "band_gap_eV": 1.45, "magnetic_order": "ferromagnetic", "kind_of_order_is_decided_in_this_method": false}, "notes_on_the_results": {"notes": ["Both edges belong to the majority spin.", "The remaining notes are on the crystal's structure and ground state.", "The magnetic order is undecided, since the lowest states are too close to rank with confidence.", "The gap depends on the order: in r²SCAN+rVV10 and on the same k-points, another state, with opposed spins and no net moment, has a gap that is 0.12 eV wider."]}, "run_times": {"this_property": ["HSE06 single point with band energies (46 atoms, 18 k-points, bands at 6 k-points, spin-polarised): 54 s on 16 vCPUs (AMD EPYC)."]}}